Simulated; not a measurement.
{"property": "capture of carriers at a defect's level", "host": "diamond", "formula": "C", "space_group": "Fd-3m", "defect": "a vacancy of C next to a vacancy of C", "symbol": "v_C–v_C", "level": "(+1/0)", "series": ["Capture at the levels of v_C–v_C in diamond", "Capture at the (+1/0) level of v_C in diamond, alone and with a neighbouring defect"], "method": "Every value is calculated by DFT, and not measured, in our plane-wave PAW DFT code. Each is under its method's name: the screened hybrid HSE06; DD-r²SCAN, which is r²SCAN with a share of 1/ε∞ = 0.173 of unscreened exact exchange; the middle-range hybrid HISS; or plain r²SCAN, whose gap is too narrow. The cell has 216 sites, on r²SCAN's lattice, with a shifted 2×2×2 k-mesh and smooth cutoffs centred on 390 eV (HSE06, DD-r²SCAN, HISS and r²SCAN). Each charge's start came from a search of many sites, shapes and spins in r²SCAN and HSE06, on an earlier build. HSE06 relaxed those starts. To find two states that a downhill path joins, one charge's structure is then given the other charge and relaxed. Each method relaxed both states at those spins, and followed each along the line through the minima, with closed shells kept unpolarised. Lower electronic states were searched for at both minima's structures, and not at the other points. The points take a looser SCF tolerance than the default, which moved a test's energy by under 0.2 meV. Where the carrier leaves its orbital on the defect, the difference of the two curves is extended as a straight line. Levels have Kumagai and Oba's correction (Phys. Rev. B 89, 195205), and count from that method's own band edges. Cross-sections follow Alkauskas, Yan and Van de Walle (Phys. Rev. B 90, 075202), on each method's anharmonic curves. All take HSE06's electron–phonon coupling with the bands within 26 meV of the edge, uncorrected for the cell's charge, and a point charge's Sommerfeld factor at HSE06's harmonic mean mass. That analysis is by our own code. There is no spin–orbit coupling, dispersion term, vibrational entropy or narrowing of the gap by vibrations.", "lab_check": {"result": "This kind missed most of the marks that were set before it was compared with measurements. Only its levels passed. The figures are HSE06's, mostly for Si, Ge and GaN, and no gate oxide or silicon nitride was checked.", "levels": "Passed in HSE06 and DD-r²SCAN, and missed in the other two. 55 of 57 were found, and missed by 0.13 eV on average (10% of the gap), and by up to 0.67. DD-r²SCAN's missed by 0.13, HISS's by 0.18 and r²SCAN's by 0.28. Differences within a host missed by 0.14 eV, which is 90% of their mean size, though those over 0.2 eV had the right sign in 93% of pairs. The only three in oxides (Ga₂O₃ and ZnO) were all about 0.4 eV too shallow (34 to 71% of their depth). HSE06's gaps of GaN and AlN are 8% too narrow, and the other hybrids' 5 to 16% too wide. Oxides' gaps may be further off.", "relaxation_energies": "Missed. 20 were too large by 0.17 eV on average (53% of the measured mean), as an offset and not a factor, and the other hybrids' were larger still. In GaN about 0.07 eV of that comes from how the measured ones are defined. Changes within a host were good to 28%, and those over 0.1 eV had the right sign in 96% of pairs. Ten phonon energies were 37% too low, largely as they leave out the ions beyond the cell.", "light": "Missed. All 16 energies were too low, by 0.45 eV on average (17%; DD-r²SCAN's missed by 12% and HISS's by 11%) and by up to 1.3 in ZnO, though changes over 0.2 eV within a host all had the right sign. Ten widths in GaN were within 11% on average, but their order was unreliable.", "cross_sections": "Missed badly. 30 of 44 got a value. The 16 that release under three times their relaxation energy were off by a median factor of 10, and by up to 10⁵. The other 14 were off by a median factor of about 6,000, and by up to 10¹⁰ or more, nearly all too low, as were all 7 at attractive centres.", "barriers": "Missed. The cross-sections' own had a value for only 11, which missed by 0.02 eV on average, or as much as their size. Of the 16 classical barriers on the curves, 8 were under 0.1 eV, and the rest were 0.12 to 2.3 eV. So a high barrier or a small cross-section here doesn't show that the real capture is slow."}, "known_error": "A random sample, of 69 levels of 25 defects, was repeated in HSE06 in a cell about twice as large, at one k-point. In gaps over 2 eV the levels moved by 0.3% of the gap on average, the relaxation energies by 1.5% of their mean and the barriers by 5% of theirs. In narrower gaps those were 1.3%, 7% and 27%, the last mostly in a few cases. Cross-sections typically moved under twofold, but at worst by over 10⁵ (in Ge). By the later, fuller set of those repeats, about one in nine distances between the minima, and one in seven Huang–Rhys factors, moved by 10% or more. Searching 26 crossings in all coordinates changed their barriers by about 20% of their mean, and lowered 5 by over 0.1 eV. In a small cell, VASP's HSE06 repeated 172 sums of the two relaxation energies to 0.3% of their mean in the wider gaps, and to 0.5% in the narrower. In one more it ended in another electronic state, and was 55% higher. A barrier that rests on an extended curve is rough. Searching 61 defects again, with three times the random moves, found a lower state at 7 of their 183 stable charges (4%).", "definitions": "Q is the mass-weighted distance along the straight line from the higher charge's minimum (x = 0) to the lower's (x = 1). A charge's relaxation energy is its energy at the other's structure above its own minimum. Its phonon energy is from the cell's curvature along Q about that minimum, and its Huang–Rhys factor counts the phonons in its relaxation. A barrier on the curves is the least classical energy at which the two states meet, with the carrier at its band's edge. Tunnelling or a crossing off the line can make a real activation energy far lower, and a repulsive centre's field adds to it. Marcus's is (released − λ)²/4λ, for the mean relaxation energy λ, where the two are within twofold. A capture is inverted if it releases more than the final charge's relaxation energy. Light's energies are vertical ones, between the level and that band's edge. They're given where they lie in the gap and both charges keep the carrier on the defect, and don't show that it glows. A width is at half height, for a Gaussian. It takes one vibration along the line for all those in the cell, and so is narrower than they would give wherever soft and stiff ones both take part. A cross-section is for direct capture by many phonons alone, into one final structure, and is the coefficient over √(3kT/m), with the density-of-states mass. It leaves out capture through excited or hydrogen-like states, other vibrations, Auger capture and light, so a real one can be far larger. The carrier is taken to be in its band, though many oxides trap holes by themselves. A host's atom between the sites, with an empty site beside it, has sometimes just swung aside by about 1 Å, with its bonds whole. A small v is a vacancy.", "notes_with_values_in_HSE06_unless_they_name_another_method": ["Some of these results are doubtful; see the notes after them."], "band_gap_eV": {"HSE06": 5.29, "DD-r²SCAN": 5.59, "HISS": 6.02, "r²SCAN": 4.36}, "level_above_valence_band_eV": {"HSE06": 0.99, "DD-r²SCAN": 0.88, "HISS": 0.88, "r²SCAN": 0.64}, "distance_between_the_minima_u½Å": {"HSE06": 0.4, "DD-r²SCAN": 0.37, "HISS": 0.36, "r²SCAN": 0.44}, "longest_move_of_an_atom_Å": {"HSE06": 0.04, "DD-r²SCAN": 0.04, "HISS": 0.04, "r²SCAN": 0.05}, "states": [{"charge": 1, "net_spin_μB": 1, "structure_in_HSE06": "A 4-fold site of C is empty. A 4-fold site of C is empty. The two empty sites are 1.54 Å apart.", "relaxation_energy_eV": {"HSE06": 0.1, "DD-r²SCAN": 0.1, "HISS": 0.1, "r²SCAN": 0.11}, "phonon_energy_meV": {"HSE06": 73, "DD-r²SCAN": 76, "HISS": 80, "r²SCAN": 68}, "Huang_Rhys_factor": {"HSE06": 1.4, "DD-r²SCAN": 1.3, "HISS": 1.3, "r²SCAN": 1.6}}, {"charge": 0, "net_spin_μB": 2, "structure_in_HSE06": "A 4-fold site of C is empty. A 4-fold site of C is empty. The two empty sites are 1.54 Å apart.", "relaxation_energy_eV": {"HSE06": 0.11, "DD-r²SCAN": 0.11, "HISS": 0.12, "r²SCAN": 0.12}, "phonon_energy_meV": {"HSE06": 78, "DD-r²SCAN": 82, "HISS": 86, "r²SCAN": 73}, "Huang_Rhys_factor": {"HSE06": 1.5, "DD-r²SCAN": 1.3, "HISS": 1.3, "r²SCAN": 1.7}}], "electron_capture": {"reaction": "v_C–v_C(+1) + e⁻ → v_C–v_C(0)", "centre": "attractive", "energy_released_eV": {"HSE06": 4.3, "DD-r²SCAN": 4.71, "HISS": 5.14, "r²SCAN": 3.71}, "barrier_rests_on_an_extended_curve_in": "HSE06, DD-r²SCAN and r²SCAN", "barrier_on_the_curves_eV": {"HSE06": "over 2.5", "DD-r²SCAN": "over 2.5", "HISS": "over 2.5", "r²SCAN": "over 2.5"}, "Marcus's_barrier_eV": {"HSE06": "over 2.5", "DD-r²SCAN": "over 2.5", "HISS": "over 2.5", "r²SCAN": "over 2.5"}, "emitted_light_eV": {"HSE06": 4.19, "DD-r²SCAN": 4.6, "HISS": 5.02, "r²SCAN": 3.59}, "its_width_at_0_K_eV": {"HSE06": 0.23, "DD-r²SCAN": 0.23, "HISS": 0.24, "r²SCAN": 0.23}, "absorbed_light_that_frees_the_carrier_eV": {"HSE06": 4.4, "DD-r²SCAN": 4.81, "HISS": 5.24, "r²SCAN": 3.82}, "doubts_on_the_cross_section": "In HSE06 the capture releases over three times its relaxation energy, where one vibration gives far too little, and other routes usually take over. An attractive centre often captures much faster through its hydrogen-like states.", "direct_multiphonon_cross_section_at_300_K_cm²": {"HSE06": "under 1e-24", "DD-r²SCAN": "under 1e-24", "HISS": "under 1e-24", "r²SCAN": "under 1e-24"}, "in_HSE06": {"coupling_eV_per_u½Å": 0.012, "coupling_taken_at": "v_C–v_C(0)", "Sommerfeld_factor_at_300_K": 17.0}}, "hole_capture": {"reaction": "v_C–v_C(0) + h⁺ → v_C–v_C(+1)", "centre": "neutral", "energy_released_eV": {"HSE06": 0.99, "DD-r²SCAN": 0.88, "HISS": 0.88, "r²SCAN": 0.64}, "barrier_rests_on_an_extended_curve_in": "HSE06 and r²SCAN", "barrier_on_the_curves_eV": {"HSE06": "over 2.5", "DD-r²SCAN": "not found, as too few points count", "HISS": "not found, as too few points count"}, "Marcus's_barrier_eV": {"HSE06": 1.81, "DD-r²SCAN": 1.45, "HISS": 1.36, "r²SCAN": 0.61}, "emitted_light_eV": {"HSE06": 0.89, "DD-r²SCAN": 0.78, "HISS": 0.78, "r²SCAN": 0.54}, "its_width_at_0_K_eV": {"HSE06": 0.2, "DD-r²SCAN": 0.2, "HISS": 0.21, "r²SCAN": 0.19}, "absorbed_light_that_frees_the_carrier_eV": {"HSE06": 1.11, "DD-r²SCAN": 0.99, "HISS": 1.0, "r²SCAN": 0.77}, "doubts_on_the_cross_section": "In HSE06 the capture releases over three times its relaxation energy, where one vibration gives far too little, and other routes usually take over.", "direct_multiphonon_cross_section_at_300_K_cm²": {"HSE06": 1.2e-23, "r²SCAN": 8.1e-20}, "in_HSE06": {"coupling_eV_per_u½Å": 0.018, "coupling_taken_at": "v_C–v_C(+1)", "Sommerfeld_factor_at_300_K": 1.0, "coefficient_at_300_K_cm³_per_s": 1.7e-16, "cross_section_cm²": {"150 K": 1.1e-23, "450 K": 2.1e-23}, "its_activation_energy_near_300_K_eV": 0.02}}, "agreement_between_methods": {"the_level_lies": {"in the gap's lower half": "HSE06, DD-r²SCAN, HISS and r²SCAN"}, "the_lower_barrier_on_the_curves_is": {"neither, within 0.05 eV or both too high": "HSE06", "the hole's": "r²SCAN"}, "the_electron's_capture_is": {"inverted": "HSE06, DD-r²SCAN, HISS and r²SCAN"}, "the_hole's_capture_is": {"inverted": "HSE06, DD-r²SCAN, HISS and r²SCAN"}, "range_of_λ_among_the_hybrids_as_percent_of_its_mean": 6}, "atoms_in_HSE06": {"orbital_that_takes_the_carrier": "By Löwdin's projections at x = 0.5 and one k-point, which can make like atoms differ, it has 40% on C2 (mostly p) and 26% on C4 (mostly p), and 6% on the half of the atoms that is furthest from the defect.", "bonds_and_near_distances_that_change_most_Å_from_+1_to_0": ["C4–C2 2.662 → 2.730", "C4–C3 2.694 → 2.646", "C7–C13 1.580 → 1.552", "C9–C11 1.578 → 1.552", "C3–C2 2.662 → 2.640", "C9–C2 1.506 → 1.488", "C4–C7 1.502 → 1.486", "C3–C10 1.500 → 1.514", "C12–C8 1.578 → 1.564"], "shortest_distances_between_a_vacancy's_neighbours_Å": ["C–C 2.64 → 2.64 (2.52 in the perfect crystal)", "C–C 2.64 → 2.65 (2.52 in the perfect crystal)", "C–C 2.66 → 2.64 (2.52 in the perfect crystal)", "C–C 2.69 → 2.65 (2.52 in the perfect crystal)", "C–C 2.66 → 2.73 (2.52 in the perfect crystal)", "C–C 2.73 → 2.73 (2.52 in the perfect crystal)"], "columns": "atom | place at x = 0, in Å from the defect's middle | move to x = 1, in Å | moments at x = 0 and 1, in μB", "nearest_atoms": ["C1 | -1.39 0.46 1.39 | 0.00 0.01 -0.01 | -0.29 -0.30", "C2 | 1.40 -0.47 -1.40 | 0.03 -0.03 0.02 | -0.10 0.47", "C3 | 1.41 1.40 0.49 | -0.03 -0.02 -0.03 | 0.11 -0.30", "C4 | -0.49 1.40 -1.41 | -0.02 0.03 0.03 | 0.11 0.46", "C5 | -1.43 -1.39 -0.50 | 0.00 0.00 0.00 | 0.41 0.47", "C6 | 0.50 -1.39 1.43 | 0.01 0.00 0.00 | 0.41 0.46", "C7 | -1.31 2.20 -0.44 | -0.03 0.03 -0.01 | 0.00 0.03", "C8 | 0.43 -1.30 -2.20 | 0.01 -0.01 0.00 | 0.00 0.04", "C9 | 2.20 -1.30 -0.43 | 0.03 -0.03 -0.01 | 0.00 0.04", "C10 | 2.21 0.43 1.32 | 0.00 0.00 -0.01 | 0.01 -0.01", "C11 | 3.11 -2.22 -1.34 | 0.01 -0.01 0.01 | -0.01 0.03", "C12 | 1.34 -2.22 -3.11 | 0.00 0.00 0.00 | -0.01 0.03", "C13 | -2.23 3.11 -1.34 | -0.01 0.01 0.01 | 0.01 0.03"]}, "curves_in_HSE06": {"columns": "x | Q in u½Å | the cell's energy in eV above its own minimum, of v_C–v_C(+1) | of v_C–v_C(0). Brackets mark a point that the curve leaves out, as one charge's electrons are changing their state there or before it, and a dash one that wasn't obtained.", "points": ["-5.21 | -2.08 | 2.593 | –", "-3.79 | -1.51 | 1.393 | (1.619)", "-2.45 | -0.98 | 0.594 | 1.323", "-1.17 | -0.47 | 0.138 | 0.531", "0.00 | 0.00 | 0.000 | 0.114", "0.25 | 0.10 | 0.006 | 0.064", "0.50 | 0.20 | 0.025 | 0.029", "0.75 | 0.30 | 0.058 | 0.007", "1.00 | 0.40 | 0.103 | 0.000", "2.10 | 0.84 | 0.457 | 0.142", "3.26 | 1.30 | (0.795) | 0.605", "4.43 | 1.77 | – | 1.405", "5.64 | 2.25 | – | 2.606"]}, "host_crystal": {"primitive_cell_Å": ["0.0000 1.7799 -1.7799", "-1.7799 -1.7799 0.0000", "0.0000 1.7799 1.7799"], "supercell_matrix": [[-3, 0, 3], [-3, 0, -3], [-3, -6, -3]], "nearest_image_Å": 10.7, "means_over_directions_in_r²SCAN": {"optical_permittivity": 5.78, "static_permittivity": 5.78}, "masses_of_one_band_and_valley_in_HSE06": {"electron": {"density_of_states": 0.48, "harmonic_mean": 0.37}, "hole": {"density_of_states": 0.61, "harmonic_mean": 0.33}}}, "notes_on_the_results": {"notes_with_values_in_HSE06_unless_they_name_another_method": ["In the search for starts v_C–v_C(0) had another spin within 0.1 eV, so its spin is undecided.", "In HSE06, DD-r²SCAN, HISS and r²SCAN a second electron changes its orbital between the two states, so a real capture probably passes through an excited state."]}, "run_times": ["HSE06 relaxation and search for lower electronic states in our DFT code, 3 runs (214 atoms): 24 to 45 s each on one H100.", "HSE06 in our DFT code: both charges' relaxations, the points of both curves, and the searches for lower electronic states (214 atoms): 213 s on one H100.", "HSE06 relaxation of the perfect supercell, and band edges in the primitive cell, in our DFT code (216 atoms): 9 s on one H200.", "HSE06 electron–phonon couplings with the band edges in our DFT code (214 atoms): 128 s on one H100.", "DD-r²SCAN in our DFT code: both charges' relaxations, the points of both curves, and the searches for lower electronic states (214 atoms): 304 s on one H100.", "DD-r²SCAN relaxation of the perfect supercell, and band edges in the primitive cell, in our DFT code (216 atoms): 15 s on one H200.", "HISS in our DFT code: both charges' relaxations, the points of both curves, and the searches for lower electronic states (214 atoms): 248 s on one H100.", "HISS relaxation of the perfect supercell, and band edges in the primitive cell, in our DFT code (216 atoms): 27 s on one H200.", "r²SCAN in our DFT code: both charges' relaxations, the points of both curves, and the searches for lower electronic states (214 atoms): 1,117 s on 32 vCPUs (Intel Xeon 6975P-C).", "r²SCAN relaxation of the perfect supercell, and band edges in the primitive cell, in our DFT code (216 atoms): 27 s on 32 vCPUs (Intel Xeon)."]}